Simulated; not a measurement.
{"reaction": "Zr(NMe2)3(OiPr) → ZrH(NMe2)3 + Me2CO", "what": "β-Hydride elimination from OiPr in tris(dimethylamido)(isopropoxo)zirconium, in the gas", "ligands": {"NMe2": "dimethylamido", "OiPr": "isopropoxo"}, "about": "Each species is calculated as one uncharged molecule in vacuum, in its lowest form found, whatever its form in a real solid, liquid or vapour. Molecules are chosen to fill series, and some have never been made.", "series": ["β-Hydride elimination from OiPr in M(NMe2)3(OiPr), in the gas", "β-Hydride elimination from X in Zr(NMe2)3X, in the gas", "β-Hydride elimination from OiPr in Zr(OiPr)Z3, in the gas"], "method": {"program": "The DFT code, in Gaussian basis sets, with all electrons and scalar relativity (X2C).", "structures": "Shapes, conformers and spins were searched with the learned potential OrbMol-v2. The lowest few of each spin were then relaxed in PBE0-D3(BJ), which also gave the harmonic vibrations. That used x2c-TZVPPall on C and H, and the energies' basis on other atoms.", "energies": "Single points on those structures, each with a search for lower electronic states, in x2c-TZVPPall (quadruple zeta from K on) with added diffuse functions, and with no counterpoise correction. Open shells are unrestricted, and so is a singlet where that lowers it. Each species has the spin that is lowest in ωB97M-V, which is the main method. ωB97M(2) is a double hybrid.", "CCSD(T)": "On restricted Hartree–Fock orbitals, in x2c-TZVPPall, plus MP2's change on going to x2c-QZVPPall with added diffuse functions. Hf to Hg instead have cc-pwCVTZ-PP and cc-pwCVQZ-PP, with core potentials. The valence is correlated, with any shells just under it, and the rest is frozen. It isn't extrapolated to a complete basis.", "thermal_terms": "An ideal gas at 1 bar, of rigid rotors with PBE0-D3(BJ)'s unscaled harmonic vibrations. The entropy of modes under about 100 cm⁻¹ is damped by Grimme's formula. Only one conformer counts, so entropies and free energies of floppy molecules are rough. All the methods share these terms, and the spin–orbit shift.", "charges_and_bond_orders": "Intrinsic charges and spin populations come from the DFT code's own form of intrinsic atomic orbitals, and bond orders are Wiberg–Mayer indices in similar orbitals.", "spin_orbit_coupling": "Its shift is that of self-consistent two-component PBE0, in a triple-zeta basis with spin–orbit core potentials on heavy atoms. A light degenerate radical has its first-order lowering instead, and a free F, Cl or Br atom has its hydride's shift plus that lowering (an atom's from the DFT code's built-in PBE atom)."}, "check_against_measurements": "This kind of step is unchecked, as the check had no such case. On 16 measured enthalpies of reductive elimination (of H2, CH4, SiH4 or a halogen, mostly from groups 13 and 14), ωB97M-V is off by a mean of 11 kJ/mol (3.7%), and passes the marks that were set beforehand.", "check_of_the_search": "Of 139 random reactions that were searched again, with 2.5 times the effort and other random starts, 0 of 263 species and 2 of 32 saddles came out over 4 kJ/mol lower. The largest fall in a barrier was 41 kJ/mol (13%). The reaction enthalpies moved by a mean of 0.1 kJ/mol (0.04%). That leaves out 1 whose repeat hadn't ended.", "products_less_reactants": {"enthalpy_at_298_K_kJ_per_mol": {"ωB97M-V": 215.4, "PBE0-D3(BJ)": 220.1, "r²SCAN-D4": 216.6, "ωB97M(2)": 219.0, "CCSD(T)": 221.4}, "agreement": "The 5 values agree on its sign. They span 6 kJ/mol, or 3% of ωB97M-V's.", "its_parts_kJ_per_mol": {"ωB97M-V electronic energy": 235.5, "spin–orbit shift": 0.0, "PBE0-D3(BJ) zero-point energy": -20.4, "heating to 298 K": 0.4}, "PBE0-D3(BJ)_entropy_at_298_K_J_per_mol_K": 164, "ωB97M-V_Gibbs_energy_at_1_bar_kJ_per_mol": {"298 K": 167, "500 K": 130, "700 K": 94}, "D3(BJ)_dispersion's_part_of_PBE0's_value_kJ_per_mol": 15.1}, "barrier": {"path": "One step, in the reactant's spin, in which a hydrogen moves from the ligand's β carbon to the centre, through a four-membered ring. No other mechanism was searched, and one may be faster.", "no_result": "In 32 tries the learned potential OrbMol-v2 found no saddle point that joins these reactants and products. That doesn't show that there is none."}, "species": [{"species": "Zr(NMe2)3(OiPr)", "name": "tris(dimethylamido)(isopropoxo)zirconium", "formula": "C9H25N3OZr", "spin": "singlet", "starts_relaxed": {"by the learned potential": 40, "by DFT, until clearly higher": 2}, "in_PBE0-D3(BJ)": {"bonds_to_the_centre": [{"ligand": "NMe2", "count": 3, "distances_Å": {"Zr–N": 2.047}, "bond_order": 0.95, "relaxed_force_constant_N_per_m": 281, "ligand's_intrinsic_charge_e": -0.34}, {"ligand": "OiPr", "count": 1, "distances_Å": {"Zr–O": 1.945}, "bond_order": 0.92, "relaxed_force_constant_N_per_m": 325, "ligand's_intrinsic_charge_e": -0.41}], "angles_degrees": {"N–Zr–N": [107, 108], "N–Zr–O": [111, 112]}, "centre's_charge_e": {"intrinsic": 1.43, "Bader": 2.45}, "dipole_moment_D": 0.45, "highest_filled_level_eV": -5.86, "orbital_gap_eV": 5.56, "zero_point_energy_kJ_per_mol": 895.3, "entropy_at_298_K_J_per_mol_K": 657, "strongest_harmonic_infrared_bands_[cm⁻¹,km/mol]": [[545, 220], [984, 388], [1215, 582], [2962, 711], [2996, 295]], "atoms_Å": "Zr 0.000 0.000 0.000; C -2.513 -1.652 0.172; N -1.426 -1.290 -0.703; C -1.573 -1.848 -2.021; H -2.570 -2.739 0.326; H -2.392 -1.191 1.159; H -3.487 -1.325 -0.220; H -0.747 -1.538 -2.663; H -2.511 -1.529 -2.500; H -1.584 -2.948 -1.997; C 0.339 1.610 -2.473; N 1.055 0.711 -1.602; C 2.431 0.549 -1.985; H 0.782 2.617 -2.488; H -0.703 1.724 -2.152; H 0.316 1.245 -3.511; H 2.940 -0.129 -1.297; H 2.974 1.506 -1.982; H 2.525 0.131 -2.998; C 1.414 -2.479 1.401; N 1.315 -1.067 1.145; C 2.254 -0.297 1.922; H 0.680 -3.026 0.807; H 1.238 -2.717 2.461; H 2.411 -2.868 1.146; H 2.110 -0.434 3.004; H 2.149 0.775 1.717; H 3.295 -0.568 1.691; C -0.091 3.070 2.609; C -1.173 2.639 1.636; C -1.443 3.702 0.585; O -0.815 1.440 1.023; H 0.839 3.270 2.070; H -0.380 3.978 3.142; H 0.098 2.284 3.341; H -2.100 2.468 2.202; H -1.768 4.637 1.045; H -2.221 3.368 -0.103; H -0.534 3.897 0.009"}}, {"species": "ZrH(NMe2)3", "name": "tris(dimethylamido)hydridozirconium", "formula": "C6H19N3Zr", "spin": "singlet", "starts_relaxed": {"by the learned potential": 32, "by DFT, until clearly higher": 1}, "in_PBE0-D3(BJ)": {"bonds_to_the_centre": [{"ligand": "H", "count": 1, "distances_Å": {"Zr–H": 1.895}, "bond_order": 0.79, "relaxed_force_constant_N_per_m": 138, "ligand's_intrinsic_charge_e": -0.39}, {"ligand": "NMe2", "count": 3, "distances_Å": {"Zr–N": 2.027}, "bond_order": 1.02, "relaxed_force_constant_N_per_m": 295, "ligand's_intrinsic_charge_e": -0.29}], "angles_degrees": {"H–Zr–N": [106], "N–Zr–N": [112]}, "centre's_charge_e": {"intrinsic": 1.26, "Bader": 2.29}, "dipole_moment_D": 2.25, "highest_filled_level_eV": -6.14, "orbital_gap_eV": 5.85, "zero_point_energy_kJ_per_mol": 655.4, "entropy_at_298_K_J_per_mol_K": 526, "strongest_harmonic_infrared_bands_[cm⁻¹,km/mol]": [[569, 270], [977, 373], [1570, 390], [2975, 400], [3013, 220]], "atoms_Å": "Zr 0.000 0.000 0.000; H -0.863 1.528 0.715; C 2.307 0.730 -2.099; N 0.935 0.617 -1.690; C 0.005 1.064 -2.700; H 2.513 0.130 -2.997; H 2.577 1.770 -2.335; H 2.974 0.381 -1.309; H 0.076 0.467 -3.621; H -1.031 0.986 -2.342; H 0.164 2.116 -2.969; C 1.421 -1.821 2.222; N 1.306 -0.637 1.416; C 2.342 0.332 1.683; H 1.364 -1.590 3.295; H 2.378 -2.335 2.051; H 0.622 -2.526 1.987; H 2.207 1.232 1.068; H 3.345 -0.063 1.465; H 2.333 0.666 2.729; C -1.991 -1.968 -1.564; N -1.457 -1.359 -0.378; C -2.120 -1.797 0.829; H -3.058 -1.741 -1.695; H -1.894 -3.063 -1.536; H -1.461 -1.614 -2.451; H -1.702 -1.291 1.711; H -3.193 -1.565 0.816; H -2.011 -2.878 0.992"}}, {"species": "Me2CO", "name": "acetone", "formula": "C3H6O", "smiles": "CC(C)=O", "spin": "singlet"}], "run_times": ["search over shapes, conformers and spins, with the learned potential OrbMol-v2, 3 runs (10 to 39 atoms): 17 to 443 s each on 4 vCPUs (AMD EPYC, Intel Xeon).", "PBE0-D3(BJ) relaxations and vibrations, in the DFT code, 2 runs (29 to 39 atoms): 137 to 1,129 s each on 16 vCPUs (AMD EPYC).", "single points in four functionals, with PBE0's charges and bond orders, in the DFT code, 2 runs (29 to 39 atoms): 167 to 379 s each on 16 vCPUs (AMD EPYC).", "PBE0-D3(BJ) relaxations and vibrations, in the DFT code (10 atoms): 15 s on 4 vCPUs (AMD EPYC).", "single points in four functionals, with PBE0's charges and bond orders, in the DFT code (10 atoms): 29 s on 4 vCPUs (AMD EPYC).", "PBE0 single points without and with spin–orbit coupling, in the DFT code (39 atoms): 46 s on 16 vCPUs (AMD EPYC).", "CCSD(T) in a triple-zeta basis, and MP2 in a quadruple-zeta one, in the DFT code, 2 runs (29 to 39 atoms): 46 to 91 s each on one H200.", "PBE0 single points without and with spin–orbit coupling, in the DFT code (29 atoms): 17 s on 8 vCPUs (AMD EPYC).", "PBE0 single points without and with spin–orbit coupling, in the DFT code (10 atoms): 5 s on 4 vCPUs (AMD EPYC).", "CCSD(T) in a triple-zeta basis, and MP2 in a quadruple-zeta one, in the DFT code (10 atoms): 11 s on 8 vCPUs (AMD EPYC).", "search for the saddle point, with the learned potential OrbMol-v2 (39 atoms): 2,012 s on 4 vCPUs (AMD EPYC)."]}